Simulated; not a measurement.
{"formula": "TlSr2LaS4", "space_group": "P2/m", "property": "spin–orbit splittings at the band edges", "method": {"name": "r²SCAN with spin–orbit coupling", "program": "dft", "known_error": "In our tests on 11 semiconductors with no atom heavier than tellurium, r²SCAN's split-off energies were typically 5% under the measured ones (in Carrier and Wei, arXiv:cond-mat/0403409), while its gaps are usually too narrow, and its spin splittings have had only one test against measurement (Sakano et al., arXiv:1205.3005)."}, "notes": ["The bands, and so the gap, were made self-consistent with spin–orbit coupling, with no atom moved.", "The crystal has an inversion, which with time reversal keeps every level twofold, so no band's spins are split.", "Coordinates of k are in the reciprocal axes of the conventional cell.", "The remaining notes are on the crystal's structure and ground state.", "Without spin–orbit coupling, a narrow gap in r²SCAN+rVV10 of a compound of Sb, Te, Hg or Tl can be too wide as well as too narrow."], "values": {"r²SCAN_gap_without_the_coupling_eV": 0.9, "r²SCAN_gap_with_the_coupling_eV": 0.89, "valence_top_at": "zone-boundary point k = (0, 0, 0.5)", "conduction_bottom_at": "Γ", "valence_spin_splitting_meV": 0, "valence_spin_splitting_coefficient_α_eV_Å": 0, "conduction_spin_splitting_meV": 0, "conduction_spin_splitting_coefficient_α_eV_Å": 0}, "structure": {"cell": {"a": 7.288, "b": 4.278, "c": 7.503, "beta": 108.72}, "sites": [["Tl", "1a", 0, 0, 0], ["Sr", "1e", 0.5, 0.5, 0], ["Sr", "1g", 0.5, 0, 0.5], ["La", "1f", 0, 0.5, 0.5], ["S", "2m", 0.2464, 0, 0.7341], ["S", "2n", 0.2567, 0.5, 0.2754]], "relaxed_in": "r²SCAN+rVV10", "starting_structure": "a calculated one from the Alexandria database"}, "ground_state": {"method": "r²SCAN+rVV10", "program": "dft", "energy_above_hull_meV_per_atom": 74, "magnetic_order": "none"}, "notes_on_the_results": {"notes": ["Without the coupling, neither edge is a threefold level that lies clear of the other bands, so no split-off energy is given."]}, "run_times": {"this_property": ["r²SCAN single point, 2 runs (8 atoms): 9 s (48 k-points) and 17 s (168 k-points) on 4 vCPUs (Intel Xeon).", "r²SCAN single point with band energies, 5 runs (8 atoms, 48 k-points): from 9 s (bands at 10 k-points) to 21 s (bands at 52 k-points) on 4 vCPUs (Intel Xeon), summing to 73 s.", "r²SCAN+SOC single point with band energies (8 atoms, 48 k-points, with a search for the band edges over many further k-points): 13 s on 16 vCPUs (Intel Xeon).", "Together these used 10 vCPU-minutes."]}}